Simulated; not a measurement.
{"material": "amorphous Ga₀.₆Hf₀.₄O₁.₇ on Si", "family": "amorphous insulators on silicon, germanium and other cubic channels", "design": {"channel": "Si", "host": "Ga", "guest": "Hf", "share": 0.4, "nitrogen": 0}, "what": "one periodic stack of amorphous Ga₀.₆Hf₀.₄O₁.₇ and Si(001), with two interfaces", "formula": "Ga28Hf19O96Si88", "method": "A stack is periodic, with two abrupt interfaces on Si(001), and has no native oxide, interlayer, hydrogen or fixed charge. The insulator has just enough extra anions to take the electrons of the faces' cut bonds. The insulator was melted and quenched between the faces by the learned potential PET-MAD, with every mass set to 25 u, under restraints that keep the channel whole, its back bonds free of anions, the anions apart and the film unpolarised. Then r²SCAN relaxed it for up to about eight steps at one k-point, with the channel's inner planes held, and lined up the two sides by the potentials at their atoms. The insulator's edges are medians over 6 cells of the glass alone, which PET-MAD quenched and r²SCAN relaxed. They are from PBE0 with 1/ε∞ of exact exchange, in one snapshot of PET-MAD's zero-point and 300 K vibrations. The channel's edges are HSE06's at r²SCAN's lattice, with the valence edge raised as spin–orbit coupling raises r²SCAN's. The code is our DFT code, but for the channel's lattice and spin–orbit shift and the glass's ε∞, which are VASP's.", "check_against_measurements": {"summary": "This method failed its check, against internal photoemission from one group on 12 channels and photoemission from seven groups on silicon. Between channels, a change in the insulator's conduction edge over the channel's valence edge was 0.68 eV off (root mean square), where 0.5 was allowed and predicting no change gives 0.70. A change of insulator was 0.69 eV off for electrons, against 0.64, and 0.87 for holes, against 0.92. Without silica, both were about twice as far off as predicting no change. Against internal photoemission, the conduction edges of insulators other than silica lay 0.5 eV too low on silicon, on average, and 0.5 eV too high on germanium. Barriers for holes were 0.7 eV too high on average, and Al₂O₃'s and HfO₂'s on silicon 0.9 to 2.3 eV too high. Nine of the alloy channels weren't compared, SiGe among them. The channel's gap, which the barrier for electrons subtracts, is unchecked, as are the density, the permittivity and the bonds.", "properties": {}}, "caveats": ["The potential feels no long-range field, and it sets where the ions near the interface end up, and so the interface's dipole. Melting eight pairs again in r²SCAN moved their mean barriers by up to 0.7 eV, and the standard errors leave that out.", "A stack has a gap if r²SCAN gives it over 0.3 eV at its one k-point. The others are averaged in, and the mean is unsound if they are the majority.", "By our own rule, a cell is partly crystallised if its cations' strongest Bragg peak is over half a perfect crystal's. Glassy ones have 0.15 to 0.4 of it, and some lie between.", "The hybrid's gaps of these glasses can miss those of real films by about 2 eV either way. Silica's is 9.9 eV against a measured 8.9 (Afanas'ev and Stesmans, 2000)."], "this_stack": {"electron_barrier_ev": null, "hole_barrier_ev": null, "r2scan_gap_at_one_k_point_ev": 0.25}, "mean_of_all_stacks": {"electron_barrier_ev": null, "hole_barrier_ev": null, "percent_with_a_gap": 20.0}, "partly_crystallised": false, "strongest_bragg_peak_of_the_cations": 0.247, "mean_atom_of_the_channel_faces": {"bonds_to_insulator_anions": 2.0, "bonds_to_insulator_cations": 0.0, "bonds_along_the_face": 0.0, "share_with_under_four_bonds": 0.0}, "largest_force_left_ev_angstrom": 0.122, "quench_ps": 14.7, "structure_from_learned_potential": {"lattice_angstrom": [[10.88, 0.0, 0.0], [0.0, 10.88, 0.0], [0.0, 0.0, 32.029]], "sites_fractional": [["Si", 0.9732, 0.9827, 0.4299], ["Si", 0.2725, 0.2592, 0.425], ["Si", 0.9794, 0.4771, 0.4247], ["Si", 0.2733, 0.7618, 0.4269], ["Si", 0.4734, 0.9777, 0.4253], ["Si", 0.7687, 0.2711, 0.4281], ["Si", 0.4734, 0.474, 0.4288], ["Si", 0.7755, 0.7652, 0.4246], ["Si", 0.1263, 0.3698, 0.384], ["Si", 0.3763, 0.1218, 0.381], ["Si", 0.1224, 0.8738, 0.3872], ["Si", 0.3764, 0.6203, 0.3836], ["Si", 0.6234, 0.375, 0.3854], ["Si", 0.8711, 0.1234, 0.385], ["Si", 0.6242, 0.8722, 0.3848], ["Si", 0.8783, 0.623, 0.3815], ["Si", 0.9991, 0.2463, 0.3411], ["Si", 0.2449, 0.9975, 0.341], ["Si", 0.0032, 0.751, 0.3407], ["Si", 0.2479, 0.4989, 0.3408], ["Si", 0.5028, 0.2499, 0.3404], ["Si", 0.7472, 0.9994, 0.3413], ["Si", 0.5013, 0.7471, 0.3409], ["Si", 0.7464, 0.4999, 0.3407], ["Si", 0.125, 0.125, 0.2972], ["Si", 0.375, 0.375, 0.2972], ["Si", 0.125, 0.625, 0.2972], ["Si", 0.375, 0.875, 0.2972], ["Si", 0.625, 0.125, 0.2972], ["Si", 0.875, 0.375, 0.2972], ["Si", 0.625, 0.625, 0.2972], ["Si", 0.875, 0.875, 0.2972], ["Si", 0.0, 0.0, 0.2548], ["Si", 0.25, 0.25, 0.2548], ["Si", 0.0, 0.5, 0.2548], ["Si", 0.25, 0.75, 0.2548], ["Si", 0.5, 0.0, 0.2548], ["Si", 0.75, 0.25, 0.2548], ["Si", 0.5, 0.5, 0.2548], ["Si", 0.75, 0.75, 0.2548], ["Si", 0.125, 0.375, 0.2123], ["Si", 0.375, 0.125, 0.2123], ["Si", 0.125, 0.875, 0.2123], ["Si", 0.375, 0.625, 0.2123], ["Si", 0.625, 0.375, 0.2123], ["Si", 0.875, 0.125, 0.2123], ["Si", 0.625, 0.875, 0.2123], ["Si", 0.875, 0.625, 0.2123], ["Si", 0.0, 0.25, 0.1698], ["Si", 0.25, 0.0, 0.1698], ["Si", 0.0, 0.75, 0.1698], ["Si", 0.25, 0.5, 0.1698], ["Si", 0.5, 0.25, 0.1698], ["Si", 0.75, 0.0, 0.1698], ["Si", 0.5, 0.75, 0.1698], ["Si", 0.75, 0.5, 0.1698], ["Si", 0.125, 0.125, 0.1274], ["Si", 0.375, 0.375, 0.1274], ["Si", 0.125, 0.625, 0.1274], ["Si", 0.375, 0.875, 0.1274], ["Si", 0.625, 0.125, 0.1274], ["Si", 0.875, 0.375, 0.1274], ["Si", 0.625, 0.625, 0.1274], ["Si", 0.875, 0.875, 0.1274], ["Si", 0.0051, 0.9958, 0.085], ["Si", 0.2513, 0.2453, 0.0844], ["Si", 0.0015, 0.4972, 0.084], ["Si", 0.2519, 0.7477, 0.0835], ["Si", 0.5001, 0.9999, 0.0826], ["Si", 0.7514, 0.2492, 0.0839], ["Si", 0.4998, 0.4995, 0.0854], ["Si", 0.7446, 0.7566, 0.0851], ["Si", 0.1249, 0.3659, 0.0412], ["Si", 0.3728, 0.1203, 0.0393], ["Si", 0.1293, 0.872, 0.0402], ["Si", 0.3785, 0.6227, 0.041], ["Si", 0.6214, 0.3733, 0.0425], ["Si", 0.8818, 0.1223, 0.0433], ["Si", 0.6235, 0.8783, 0.0377], ["Si", 0.8715, 0.6283, 0.046], ["Si", 0.0284, 0.2132, 0.9979], ["Si", 0.2387, 0.0053, 0.9936], ["Si", 0.9715, 0.7709, 0.0027], ["Si", 0.2694, 0.4738, 0.0016], ["Si", 0.4761, 0.2704, 0.9989], ["Si", 0.7759, 0.9889, 0.9981], ["Si", 0.5233, 0.7233, 0.9963], ["Si", 0.7321, 0.5209, 0.0044], ["O", 0.6701, 0.9622, 0.6267], ["O", 0.9663, 0.5238, 0.7251], ["O", 0.8348, 0.6046, 0.5596], ["O", 0.2883, 0.9482, 0.9498], ["O", 0.5172, 0.0376, 0.4686], ["O", 0.5293, 0.2087, 0.957], ["O", 0.0597, 0.3001, 0.7876], ["O", 0.4625, 0.6855, 0.6771], ["O", 0.5337, 0.1345, 0.7814], ["O", 0.1593, 0.7843, 0.59], ["O", 0.855, 0.9002, 0.797], ["Hf", 0.6423, 0.1168, 0.6634], ["Hf", 0.5863, 0.8104, 0.6567], ["O", 0.0423, 0.8212, 0.7525], ["O", 0.4428, 0.7882, 0.6094], ["Hf", 0.3157, 0.3689, 0.669], ["O", 0.8332, 0.7062, 0.7323], ["Ga", 0.4838, 0.147, 0.8366], ["O", 0.6065, 0.0722, 0.8713], ["Hf", 0.8259, 0.7379, 0.5215], ["O", 0.7566, 0.054, 0.9525], ["O", 0.9476, 0.5126, 0.8914], ["O", 0.0015, 0.28, 0.8641], ["O", 0.9084, 0.5205, 0.8096], ["O", 0.7921, 0.207, 0.6495], ["Hf", 0.5586, 0.7386, 0.8243], ["O", 0.7166, 0.2271, 0.4722], ["Ga", 0.4181, 0.6071, 0.6238], ["O", 0.0536, 0.4154, 0.6061], ["O", 0.8416, 0.2458, 0.5586], ["O", 0.1944, 0.5467, 0.7949], ["O", 0.8018, 0.437, 0.6327], ["Ga", 0.8191, 0.4161, 0.914], ["Ga", 0.8746, 0.1395, 0.9223], ["O", 0.8105, 0.1404, 0.8055], ["O", 0.7424, 0.6968, 0.4686], ["O", 0.6313, 0.621, 0.9871], ["O", 0.8809, 0.8978, 0.5606], ["O", 0.4705, 0.7131, 0.769], ["O", 0.3497, 0.3881, 0.5479], ["Hf", 0.8121, 0.8915, 0.7348], ["Ga", 0.8286, 0.5978, 0.6158], ["O", 0.2281, 0.1875, 0.4661], ["O", 0.6385, 0.0769, 0.5451], ["O", 0.8274, 0.3439, 0.739], ["O", 0.187, 0.5105, 0.8706], ["O", 0.1649, 0.408, 0.705], ["O", 0.8979, 0.0403, 0.8749], ["O", 0.7025, 0.0528, 0.7275], ["Ga", 0.7272, 0.9593, 0.5724], ["O", 0.5479, 0.2309, 0.6271], ["Ga", 0.3233, 0.0492, 0.6745], ["Ga", 0.4783, 0.0355, 0.5227], ["O", 0.3344, 0.9474, 0.76], ["O", 0.3388, 0.0804, 0.8481], ["O", 0.4218, 0.799, 0.8619], ["Ga", 0.3575, 0.8269, 0.9179], ["O", 0.1848, 0.9586, 0.6917], ["O", 0.2614, 0.5472, 0.6316], ["Ga", 0.126, 0.1244, 0.504], ["O", 0.0028, 0.1576, 0.7112], ["Hf", 0.6444, 0.3912, 0.6634], ["Ga", 0.1958, 0.1324, 0.5902], ["Hf", 0.0283, 0.8507, 0.8143], ["O", 0.3813, 0.4804, 0.7236], ["O", 0.2411, 0.698, 0.471], ["Hf", 0.0996, 0.6097, 0.9196], ["Ga", 0.4988, 0.6026, 0.7259], ["Ga", 0.6063, 0.2079, 0.9088], ["O", 0.7048, 0.6334, 0.8037], ["O", 0.0097, 0.713, 0.9582], ["O", 0.6386, 0.8374, 0.7171], ["O", 0.9263, 0.9006, 0.6859], ["O", 0.6109, 0.2619, 0.7062], ["Ga", 0.1875, 0.3865, 0.5665], ["Ga", 0.2288, 0.5361, 0.7396], ["Hf", 0.0123, 0.3249, 0.7299], ["Ga", 0.1179, 0.6297, 0.5002], ["O", 0.8091, 0.4614, 0.9669], ["O", 0.2779, 0.281, 0.6127], ["Ga", 0.5121, 0.7582, 0.5538], ["O", 0.3743, 0.3755, 0.9856], ["O", 0.8707, 0.8746, 0.4416], ["Hf", 0.7894, 0.5266, 0.7571], ["Ga", 0.0502, 0.8742, 0.5549], ["O", 0.0435, 0.1254, 0.6245], ["Ga", 0.9723, 0.1527, 0.8291], ["O", 0.4056, 0.8804, 0.537], ["O", 0.7651, 0.2612, 0.9024], ["O", 0.4732, 0.7616, 0.951], ["O", 0.0249, 0.5308, 0.4686], ["O", 0.2148, 0.8083, 0.8137], ["O", 0.985, 0.7307, 0.8579], ["Ga", 0.583, 0.4395, 0.8429], ["Hf", 0.5243, 0.9668, 0.7491], ["O", 0.6653, 0.8163, 0.5459], ["Hf", 0.0545, 0.4297, 0.8347], ["O", 0.7052, 0.695, 0.6364], ["O", 0.3729, 0.8708, 0.4367], ["O", 0.5192, 0.2946, 0.8651], ["O", 0.1886, 0.6866, 0.7132], ["Ga", 0.3027, 0.88, 0.5852], ["O", 0.515, 0.525, 0.4745], ["O", 0.6575, 0.3914, 0.7932], ["O", 0.7062, 0.504, 0.8788], ["O", 0.4816, 0.4536, 0.6437], ["O", 0.4836, 0.9894, 0.6846], ["O", 0.133, 0.1106, 0.9848], ["Hf", 0.9223, 0.2807, 0.6096], ["Ga", 0.4436, 0.2659, 0.5795], ["Hf", 0.6976, 0.2297, 0.7642], ["O", 0.2313, 0.7237, 0.8982], ["O", 0.1166, 0.2355, 0.5491], ["O", 0.0921, 0.0254, 0.8166], ["O", 0.2912, 0.0157, 0.6192], ["O", 0.0126, 0.7588, 0.5143], ["O", 0.5779, 0.3362, 0.5465], ["O", 0.9834, 0.6502, 0.6394], ["Ga", 0.2656, 0.9769, 0.8146], ["O", 0.1585, 0.0012, 0.5471], ["Ga", 0.0331, 0.0347, 0.6748], ["O", 0.6083, 0.9091, 0.8014], ["Hf", 0.9967, 0.6899, 0.7018], ["O", 0.7187, 0.7941, 0.8636], ["Hf", 0.2907, 0.6433, 0.8419], ["Ga", 0.4825, 0.4672, 0.5257], ["Hf", 0.8251, 0.6338, 0.8539], ["Hf", 0.7445, 0.973, 0.8453], ["O", 0.8763, 0.3734, 0.4361], ["O", 0.0104, 0.0407, 0.4749], ["Ga", 0.2095, 0.8468, 0.7354], ["O", 0.8739, 0.8778, 0.9897], ["O", 0.1966, 0.5265, 0.9612], ["O", 0.3771, 0.1327, 0.5527], ["O", 0.3291, 0.2051, 0.6921], ["Ga", 0.1193, 0.6033, 0.605], ["O", 0.9661, 0.2462, 0.953], ["O", 0.4854, 0.5975, 0.5652], ["O", 0.6476, 0.5197, 0.7126], ["O", 0.3718, 0.3659, 0.4389], ["O", 0.4648, 0.5663, 0.8398], ["Ga", 0.7022, 0.233, 0.528], ["O", 0.1536, 0.5529, 0.5498]]}, "structure_after_r2scan": {"lattice_angstrom": [[10.88, 0.0, 0.0], [0.0, 10.88, 0.0], [0.0, 0.0, 32.029]], "sites_fractional": [["Si", 0.972, 0.9866, 0.4298], ["Si", 0.2756, 0.2664, 0.4225], ["Si", 0.9801, 0.483, 0.4236], ["Si", 0.2751, 0.7711, 0.4257], ["Si", 0.4757, 0.9843, 0.4226], ["Si", 0.7685, 0.2804, 0.426], ["Si", 0.4724, 0.482, 0.426], ["Si", 0.7736, 0.7708, 0.4228], ["Si", 0.1255, 0.3742, 0.3836], ["Si", 0.3771, 0.1268, 0.3795], ["Si", 0.1215, 0.8791, 0.3874], ["Si", 0.3734, 0.6265, 0.3827], ["Si", 0.6233, 0.3816, 0.3843], ["Si", 0.8704, 0.1277, 0.3854], ["Si", 0.6246, 0.8765, 0.3836], ["Si", 0.8784, 0.6278, 0.3812], ["Si", 0.9999, 0.2479, 0.3409], ["Si", 0.2459, 0.9995, 0.3405], ["Si", 0.0047, 0.7537, 0.3404], ["Si", 0.2483, 0.5005, 0.3401], ["Si", 0.5049, 0.253, 0.3395], ["Si", 0.7497, 0.0019, 0.3406], ["Si", 0.5018, 0.749, 0.3401], ["Si", 0.7485, 0.5027, 0.34], ["Si", 0.125, 0.125, 0.2972], ["Si", 0.375, 0.375, 0.2972], ["Si", 0.125, 0.625, 0.2972], ["Si", 0.375, 0.875, 0.2972], ["Si", 0.625, 0.125, 0.2972], ["Si", 0.875, 0.375, 0.2972], ["Si", 0.625, 0.625, 0.2972], ["Si", 0.875, 0.875, 0.2972], ["Si", 0.0, 0.0, 0.2548], ["Si", 0.25, 0.25, 0.2548], ["Si", 0.0, 0.5, 0.2548], ["Si", 0.25, 0.75, 0.2548], ["Si", 0.5, 0.0, 0.2548], ["Si", 0.75, 0.25, 0.2548], ["Si", 0.5, 0.5, 0.2548], ["Si", 0.75, 0.75, 0.2548], ["Si", 0.125, 0.375, 0.2123], ["Si", 0.375, 0.125, 0.2123], ["Si", 0.125, 0.875, 0.2123], ["Si", 0.375, 0.625, 0.2123], ["Si", 0.625, 0.375, 0.2123], ["Si", 0.875, 0.125, 0.2123], ["Si", 0.625, 0.875, 0.2123], ["Si", 0.875, 0.625, 0.2123], ["Si", 0.0, 0.25, 0.1698], ["Si", 0.25, 0.0, 0.1698], ["Si", 0.0, 0.75, 0.1698], ["Si", 0.25, 0.5, 0.1698], ["Si", 0.5, 0.25, 0.1698], ["Si", 0.75, 0.0, 0.1698], ["Si", 0.5, 0.75, 0.1698], ["Si", 0.75, 0.5, 0.1698], ["Si", 0.125, 0.125, 0.1274], ["Si", 0.375, 0.375, 0.1274], ["Si", 0.125, 0.625, 0.1274], ["Si", 0.375, 0.875, 0.1274], ["Si", 0.625, 0.125, 0.1274], ["Si", 0.875, 0.375, 0.1274], ["Si", 0.625, 0.625, 0.1274], ["Si", 0.875, 0.875, 0.1274], ["Si", 0.0045, 0.9966, 0.0852], ["Si", 0.2509, 0.2453, 0.0843], ["Si", 0.001, 0.4974, 0.0843], ["Si", 0.2518, 0.748, 0.0836], ["Si", 0.4999, 0.9996, 0.0829], ["Si", 0.751, 0.2496, 0.0839], ["Si", 0.5005, 0.4984, 0.0847], ["Si", 0.7459, 0.7548, 0.0853], ["Si", 0.1216, 0.3655, 0.0412], ["Si", 0.3739, 0.1208, 0.0392], ["Si", 0.1288, 0.873, 0.0405], ["Si", 0.3758, 0.6219, 0.0407], ["Si", 0.6236, 0.3725, 0.041], ["Si", 0.8796, 0.1215, 0.0433], ["Si", 0.6218, 0.8749, 0.0386], ["Si", 0.8725, 0.6276, 0.0454], ["Si", 0.026, 0.213, 0.9984], ["Si", 0.2365, 0.009, 0.9951], ["Si", 0.9721, 0.772, 0.0034], ["Si", 0.2675, 0.4712, 0.0024], ["Si", 0.4753, 0.2709, 0.9988], ["Si", 0.7738, 0.9835, 0.0001], ["Si", 0.5221, 0.7216, 0.9972], ["Si", 0.7326, 0.5229, 0.0036], ["O", 0.6709, 0.9892, 0.6239], ["O", 0.9531, 0.5444, 0.7182], ["O", 0.8321, 0.6299, 0.5553], ["O", 0.2864, 0.9541, 0.9506], ["O", 0.5233, 0.048, 0.4654], ["O", 0.5223, 0.2137, 0.9546], ["O", 0.0826, 0.3463, 0.7795], ["O", 0.463, 0.7132, 0.6726], ["O", 0.5269, 0.1459, 0.7768], ["O", 0.1582, 0.8135, 0.5868], ["O", 0.8474, 0.9188, 0.7956], ["Hf", 0.6378, 0.1386, 0.6627], ["Hf", 0.5902, 0.8339, 0.6513], ["O", 0.0387, 0.8435, 0.7504], ["O", 0.4435, 0.8172, 0.6053], ["Hf", 0.3111, 0.3997, 0.665], ["O", 0.8297, 0.7298, 0.7305], ["Ga", 0.4785, 0.1637, 0.8319], ["O", 0.595, 0.0874, 0.8688], ["Hf", 0.8229, 0.7631, 0.5167], ["O", 0.7455, 0.0492, 0.9546], ["O", 0.9401, 0.527, 0.889], ["O", 0.9897, 0.3018, 0.8559], ["O", 0.9056, 0.5457, 0.8057], ["O", 0.7854, 0.2334, 0.6483], ["Hf", 0.5548, 0.7563, 0.823], ["O", 0.711, 0.2402, 0.4703], ["Ga", 0.4181, 0.6346, 0.6193], ["O", 0.0495, 0.4272, 0.6045], ["O", 0.8373, 0.2641, 0.5563], ["O", 0.1895, 0.5872, 0.7912], ["O", 0.7969, 0.4602, 0.6287], ["Ga", 0.8134, 0.4266, 0.9115], ["Ga", 0.8562, 0.1446, 0.9276], ["O", 0.7962, 0.1529, 0.8059], ["O", 0.7358, 0.7045, 0.4672], ["O", 0.6296, 0.6205, 0.986], ["O", 0.8796, 0.9243, 0.5566], ["O", 0.4767, 0.7563, 0.7626], ["O", 0.3468, 0.4158, 0.5471], ["Hf", 0.8112, 0.9152, 0.7328], ["Ga", 0.8293, 0.6186, 0.6108], ["O", 0.236, 0.1912, 0.464], ["O", 0.6325, 0.1025, 0.5433], ["O", 0.8288, 0.3609, 0.7404], ["O", 0.1818, 0.5243, 0.8665], ["O", 0.1614, 0.4438, 0.6998], ["O", 0.8835, 0.054, 0.8769], ["O", 0.7062, 0.0749, 0.7243], ["Ga", 0.7266, 0.9864, 0.5685], ["O", 0.543, 0.2562, 0.6261], ["Ga", 0.3209, 0.0814, 0.6718], ["Ga", 0.4754, 0.062, 0.5179], ["O", 0.3204, 0.9621, 0.7585], ["O", 0.3294, 0.1074, 0.8429], ["O", 0.4185, 0.807, 0.8626], ["Ga", 0.3547, 0.8304, 0.9207], ["O", 0.1815, 0.9884, 0.6879], ["O", 0.2605, 0.5775, 0.6277], ["Ga", 0.1253, 0.1417, 0.5006], ["O", 0.0047, 0.1848, 0.7063], ["Hf", 0.6406, 0.4114, 0.6594], ["Ga", 0.1918, 0.1583, 0.5872], ["Hf", 0.0211, 0.8654, 0.8127], ["O", 0.3786, 0.5139, 0.7207], ["O", 0.2448, 0.7115, 0.4713], ["Hf", 0.0994, 0.6067, 0.9209], ["Ga", 0.4988, 0.6326, 0.7215], ["Ga", 0.5936, 0.2246, 0.9059], ["O", 0.6973, 0.6483, 0.8012], ["O", 0.0152, 0.7136, 0.9589], ["O", 0.6394, 0.8615, 0.7117], ["O", 0.9252, 0.9234, 0.6835], ["O", 0.61, 0.2869, 0.7043], ["Ga", 0.1808, 0.4103, 0.5641], ["Ga", 0.2255, 0.565, 0.7366], ["Hf", 0.0124, 0.3527, 0.7251], ["Ga", 0.1145, 0.6461, 0.4967], ["O", 0.8107, 0.4718, 0.9644], ["O", 0.2734, 0.3057, 0.6102], ["Ga", 0.5087, 0.7856, 0.5491], ["O", 0.3736, 0.376, 0.9857], ["O", 0.8687, 0.8785, 0.4436], ["Hf", 0.7837, 0.545, 0.7543], ["Ga", 0.0473, 0.8996, 0.5493], ["O", 0.0375, 0.145, 0.6202], ["Ga", 0.9514, 0.1573, 0.8339], ["O", 0.402, 0.9078, 0.5333], ["O", 0.7566, 0.2695, 0.9036], ["O", 0.4725, 0.762, 0.9515], ["O", 0.027, 0.5376, 0.4678], ["O", 0.2067, 0.833, 0.8187], ["O", 0.9711, 0.7502, 0.8557], ["Ga", 0.5752, 0.4569, 0.8388], ["Hf", 0.512, 0.967, 0.7471], ["O", 0.6638, 0.8421, 0.543], ["Hf", 0.0518, 0.4508, 0.8291], ["O", 0.7083, 0.717, 0.633], ["O", 0.3758, 0.8788, 0.4363], ["O", 0.5137, 0.311, 0.8608], ["O", 0.1801, 0.713, 0.708], ["Ga", 0.2998, 0.9131, 0.5805], ["O", 0.5136, 0.5395, 0.4713], ["O", 0.6493, 0.408, 0.7896], ["O", 0.6996, 0.5133, 0.8753], ["O", 0.479, 0.4805, 0.6406], ["O", 0.4777, 0.0175, 0.684], ["O", 0.1314, 0.113, 0.9843], ["Hf", 0.9166, 0.3008, 0.6071], ["Ga", 0.4411, 0.2909, 0.5769], ["Hf", 0.6917, 0.2451, 0.7617], ["O", 0.2294, 0.7263, 0.9007], ["O", 0.1174, 0.257, 0.5447], ["O", 0.0761, 0.0437, 0.8166], ["O", 0.2905, 0.0446, 0.6167], ["O", 0.012, 0.7769, 0.5118], ["O", 0.5765, 0.3618, 0.5453], ["O", 0.9824, 0.6736, 0.635], ["Ga", 0.2504, 0.9997, 0.8132], ["O", 0.162, 0.0224, 0.5454], ["Ga", 0.0286, 0.0587, 0.6707], ["O", 0.6015, 0.9287, 0.8005], ["Hf", 0.9891, 0.7116, 0.6977], ["O", 0.7066, 0.8059, 0.8616], ["Hf", 0.2843, 0.6645, 0.8421], ["Ga", 0.4796, 0.4904, 0.523], ["Hf", 0.8186, 0.6465, 0.8521], ["Hf", 0.7339, 0.9867, 0.8448], ["O", 0.8779, 0.3794, 0.4366], ["O", 0.0118, 0.0444, 0.4754], ["Ga", 0.1988, 0.8731, 0.7296], ["O", 0.8738, 0.8765, 0.9883], ["O", 0.1954, 0.5176, 0.9602], ["O", 0.3775, 0.1579, 0.5497], ["O", 0.3225, 0.2372, 0.6895], ["Ga", 0.1238, 0.6427, 0.6011], ["O", 0.9625, 0.2468, 0.953], ["O", 0.4844, 0.6243, 0.5616], ["O", 0.6447, 0.5429, 0.7093], ["O", 0.3728, 0.3732, 0.4382], ["O", 0.4584, 0.5846, 0.8331], ["Ga", 0.6984, 0.2566, 0.5252], ["O", 0.1446, 0.5751, 0.5483]]}, "definitions": "The barrier for holes is the channel's valence edge less the insulator's, and that for electrons is the insulator's conduction edge less the channel's. By our own rule, the glass's valence edge passes over one filled level for every 20 anions, which in oxides usually puts it 0.2 to 0.7 eV under the highest, and with nitrogen can put it further. Its conduction edge passes over up to as many empty levels that are spread over fewer than ten atoms.", "notes_on_the_results": {"why_null": "Most of this design's stacks have no gap, so charge can cross their interfaces and pin the line-up. The mean barriers are left null, as are those of each stack with no gap."}, "run_times": ["r²SCAN and HSE06 on the channel's crystal in our DFT code (8 atoms): 26 s on 16 vCPUs (Intel Xeon).", "melt, quench and vibrations of the glass with PET-MAD, 6 runs (108 atoms): 5,828 to 6,264 s each on 4 vCPUs (AMD EPYC).", "r²SCAN relaxation of the glass in our DFT code, 6 runs (108 atoms): 236 to 1,474 s each on 16 vCPUs (AMD EPYC, Intel Xeon).", "levels of the glass in our DFT code, once with HSE06 and twice with dielectric-dependent PBE0, 6 runs (108 atoms): 441 to 980 s each on 16 vCPUs (AMD EPYC, Intel Xeon).", "melt and quench of the insulator on the channel with PET-MAD, 10 runs (231 atoms): 1,062 to 1,667 s each on 16 vCPUs (AMD EPYC).", "r²SCAN relaxation of the stack in our DFT code, 10 runs (231 atoms): 153 to 307 s each on 16 vCPUs (AMD EPYC, Intel Xeon)."]}